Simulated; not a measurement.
{"formula": "TlDyS2", "space_group": "R-3m", "property": "lattice thermal conductivity", "of": {"temperature_K": 300}, "method": {"name": "the phonons' Boltzmann equation with three-phonon, four-phonon and isotope scattering, and wave-like tunnelling between branches, on forces from r²SCAN+rVV10", "program": "Our DFT code, phono3py 4.13 and FourPhonon 1.3, with our own scripts for the force constants", "known_error": "In our test of r²SCAN near 300 K on 44 crystals that are bonded in three dimensions, it lay typically 13% above single crystals' measured values and 50% above polycrystals', and one in ten was off by a factor of 2."}, "notes": ["The crystal is taken as perfectly ordered, and any mixing of its elements on one kind of site, as in a solid solution, would usually lower the conductivity, and greatly if their masses differ widely.", "The conductivity is a mean over directions, for the perfect lattice as it is at 0 K, whether or not that survives to this temperature.", "The force constants were fitted to the forces in 108 randomly displaced supercells, with Born charges found by perturbation theory in our DFT code with r²SCAN.", "The strongest bonds set the cubic forces' share, which says little of a loosely held atom.", "The carriers' medians are weighted by the heat that each mode carries, and that of the free path needn't be the product of the other two. These medians follow whichever modes still carry the heat, so more scattering can raise them.", "Branches are counted from the lowest at each wavevector.", "The phonons' mesh has 3,969 wavevectors, and a listed mode's share of the heat is that of all its equivalent wavevectors together. The modes nearest Γ also stand for the longer waves that the mesh misses, so their shares, and those of the lowest frequencies, depend on the mesh. The four-phonon rates are sampled at random, so the lifetime and share of a mode that is scattered mostly that way can be far off.", "Tunnelling between branches is in the conductivity, and is left out of the shares of the heat and of the medians.", "The grains' walls are taken to scatter every phonon. The values by axis within one grain have the bulk crystal's tunnelling.", "The 4f levels of Dy, which scatter phonons and hold heat in a real crystal, are left out.", "Wavevectors q are in the reciprocal axes of the conventional cell.", "The vibrations are calculated without spin–orbit coupling, which can shift them with such heavy atoms.", "Our tests of these vibrations against measurement had no crystal with a partly filled 4f shell in the core.", "The remaining notes are on the crystal's structure and ground state.", "Dy is calculated as trivalent, with its 4f electrons held in the core, so their moment and levels are left out. Its PAW file is pslibrary's, regenerated with an added f projector that was set by agreement with VASP.", "The gap in r²SCAN+rVV10 is typically 20 to 30% too narrow, by our tests.", "With spin–orbit coupling a gap in r²SCAN+rVV10 is usually too narrow, so it needn't be nearer the real one than the gap without.", "The ground state's values with spin–orbit coupling are our DFT code's without it, plus the changes that VASP finds in r²SCAN, since our DFT code can't add it with our PAW files that hold 4f electrons in the core."], "caution": "The crystal's structure or ground state is in some doubt; see the notes after the results.", "structure": {"cell": {"a": 3.984, "c": 22.374}, "sites": [["Tl", "3a", 0, 0, 0], ["Dy", "3b", 0, 0, 0.5], ["S", "6c", 0, 0, 0.2333]], "relaxed_in": "r²SCAN+rVV10", "starting_structure": "a calculated one from the Materials Project"}, "values": {"conductivity_W_per_m_K": 2.1, "conductivity_by_axis_W_per_m_K": {"a": 2.4, "b": 2.4, "c": 1.4}, "isotopically_pure_conductivity_W_per_m_K": 2.1, "conductivity_in_100_nm_grains_W_per_m_K": 1.6, "conductivity_by_axis_within_one_100_nm_grain_W_per_m_K": {"a": 2.0, "b": 2.0, "c": 0.9}, "frequency_below_which_heat_is_carried_in_100_nm_grains_cm-1": {"50%": 82, "90%": 189}, "percent_of_heat_by_the_lowest_three_branches_in_100_nm_grains": 31, "lattice_thermal_diffusivity_mm2_per_s": 1.4, "isochoric_heat_capacity_MJ_per_m3_K": 1.53, "heat_carriers": {"median_free_path_nm": 12, "median_speed_km_per_s": 1.9, "median_lifetime_ps": 6.4, "percent_of_heat_capacity_that_carries_half_the_heat": 2.9}, "frequency_below_which_heat_is_carried_cm-1": {"50%": 62, "90%": 129}, "percent_of_heat_by_frequency_cm-1": {"0 to 25": 27, "25 to 50": 14, "50 to 75": 15, "75 to 100": 19, "100 to 125": 13, "125 to 150": 3, "150 to 175": 0, "175 to 200": 2, "200 to 225": 4, "over 225": 3}, "percent_of_heat_by_branch": {"1": 14, "2": 11, "3": 16, "4": 9, "5": 20, "6": 21, "7 to 12": 8}, "modes_that_carry_the_most_heat": [{"branch": 3, "at": "q = (0, 0, 1/3)", "equivalent_wavevectors": 2, "frequency_cm-1": 18, "speed_km_per_s": 3.6, "lifetime_ps": 150, "percent_of_heat": 4.1}, {"branch": 3, "at": "q = (1/21, 0, 0)", "equivalent_wavevectors": 6, "frequency_cm-1": 17, "speed_km_per_s": 3.6, "lifetime_ps": 36, "percent_of_heat": 2.4}, {"branch": 1, "at": "q = (0, 1/21, 1/3)", "equivalent_wavevectors": 6, "frequency_cm-1": 14, "speed_km_per_s": 2.0, "lifetime_ps": 120, "percent_of_heat": 2.3}, {"branch": 3, "at": "q = (0, 1/21, 1/3)", "equivalent_wavevectors": 6, "frequency_cm-1": 23, "speed_km_per_s": 3.2, "lifetime_ps": 42, "percent_of_heat": 2.2}, {"branch": 2, "at": "q = (1/21, 0, 0)", "equivalent_wavevectors": 6, "frequency_cm-1": 10, "speed_km_per_s": 2.2, "lifetime_ps": 69, "percent_of_heat": 1.8}, {"branch": 2, "at": "q = (1/21, 0, 1/3)", "equivalent_wavevectors": 6, "frequency_cm-1": 14, "speed_km_per_s": 2.1, "lifetime_ps": 79, "percent_of_heat": 1.7}, {"branch": 2, "at": "q = (1/21, 1/21, 1/3)", "equivalent_wavevectors": 12, "frequency_cm-1": 19, "speed_km_per_s": 2.0, "lifetime_ps": 39, "percent_of_heat": 1.3}, {"branch": 3, "at": "q = (1/21, 0, 1/3)", "equivalent_wavevectors": 6, "frequency_cm-1": 25, "speed_km_per_s": 3.4, "lifetime_ps": 20, "percent_of_heat": 1.1}], "heat_capacity_weighted_anharmonic_linewidth_percent_of_frequency": 3.7, "that_linewidth_without_four_phonon_scattering_percent": 2.4, "cubic_forces_at_classical_thermal_displacements_percent_of_harmonic": 20, "four_phonon_percent_of_heat_carrying_phonons_scattering": 20, "tunnelling_percent_of_conductivity": 4}, "ground_state": {"method": "r²SCAN+rVV10", "program": "our DFT code", "energy_above_hull_meV_per_atom": 0, "magnetic_order_without_4f_moments": "none"}, "notes_on_the_results": {"notes": ["The conductivity would be 30% higher without four-phonon scattering, and unchanged in the relaxation-time approximation.", "Our own correction for the longest sound waves, which phono3py's mesh samples poorly, gives 7% of the conductivity.", "Tunnelling isn't calculated again for the mean values without four-phonon scattering, with one isotope of each element and in grains, but is held at 0.09 W/(m K).", "By the fitted force constants, the lowest optical mode at Γ is 45 cm⁻¹, moving the atoms mostly perpendicular to c, with 52% of its kinetic energy on Tl and 38% on Dy; and the lowest mode of the waves that double the cell, at q = (0, 0, 3/2), is 32 cm⁻¹, moving the atoms mostly perpendicular to c, with 100% of its kinetic energy on Tl. Under 40 cm⁻¹ the fit can be off by tens of cm⁻¹, and can hide a weak instability.", "A separate calculation of its harmonic spectrum, by frozen waves, found no imaginary mode at its own wavevectors.", "The remaining notes are on the crystal's structure and ground state.", "The ground state's band edges weren't searched for again with spin–orbit coupling, so its gap with that may be too wide."]}, "run_times": {"this_property": ["Drawing of randomly displaced supercells: 1 s on 4 vCPUs (AMD EPYC).", "Our DFT code, r²SCAN+rVV10 single point, 48 runs: from 6 s (32 atoms, 2×2×2 k-mesh) to 22 s (32 atoms, 24 k-points) on 16 vCPUs (AMD EPYC), summing to 9.3 min.", "Our DFT code, r²SCAN+rVV10 single point, 64 runs: from 9 s (16 atoms, 2×2×2 k-mesh) to 25 s (20 atoms, 18 k-points) on 4 vCPUs (AMD EPYC), summing to 18 min.", "Our DFT code, r²SCAN DFPT permittivity and Born charges with their ground state (4 atoms, 196 k-points, 256-point k-mesh for the field's response in a reduced basis, 1,920-point k-mesh for the sum of the electric susceptibility): 2.7 min on 4 vCPUs (AMD EPYC).", "phono3py and FourPhonon, phonon Boltzmann transport with three-phonon scattering and randomly sampled four-phonon processes, after a fit of force constants to given forces (4 atoms, 3,969 three-phonon q-points): 2.8 min on 16 vCPUs (AMD EPYC).", "Together these used 4.6 vCPU-hours."]}}